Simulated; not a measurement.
{"formula": "Ag2GaBSe4", "space_group": "I-4", "property": "Pockels effect", "method": {"name": "r²SCAN perturbation theory for χ⁽²⁾, the Raman tensors, the Born charges and the vibrations at Γ, in a clamped cell at 0 K and at low optical frequency", "program": "The DFT code, with our own scripts for combining those by Veithen, Gonze and Ghosez's formula", "known_error": "In our tests on three crystals whose gaps in r²SCAN are under 1.5 eV, CdSe's r was 0.9 times the measured one, GaAs's 1.4 times, and CuCl's had the wrong sign."}, "notes": ["r is in Voigt's notation, with x, y and z along a, b and c. Symmetry gives the entries that aren't listed, and all change sign in the inverted crystal.", "Each largest value is over all polarisations of the light and directions of the field. The field's sense, which isn't given, is the one that makes r positive, and its parts' signs follow that.", "A field E changes the refractive index n by −n³rE/2.", "The remaining notes are on the crystal's structure and ground state.", "r²SCAN puts Cu's and Ag's filled d levels too high, so such a compound's gap is typically 0.6 to 1.1 eV too narrow, and can close."], "structure": {"cell": {"a": 5.883, "c": 10.154}, "sites": [["Ag", "2a", 0, 0, 0], ["Ag", "2c", 0, 0.5, 0.25], ["Ga", "2b", 0, 0, 0.5], ["B", "2d", 0, 0.5, 0.75], ["Se", "8g", 0.1935, 0.2786, 0.6366]], "relaxed_in": "r²SCAN", "starting_structure": "a calculated one from the Alexandria database"}, "values": {"largest_r_pm_per_V": 4.37, "largest_n3r_pm_per_V": 97.7, "largest_n3r_over_the_permittivity_along_the_field_pm_per_V": 9.06, "of_the_largest_r": {"light_polarised": "at θ = 50° from z and φ = −25° from x", "field": "at θ = 64° from z and φ = −29° from x", "electrons_part_pm_per_V": 3.44, "ions_part_pm_per_V": 0.93, "clamped_permittivity_along_the_field": 10.8, "vibrations_that_give_most": [{"frequency_cm-1": 141, "part_pm_per_V": 0.72, "kinetic_energy": "61% on Se, 27% on Ag and 11% on Ga"}, {"frequency_cm-1": 175, "part_pm_per_V": 0.2, "kinetic_energy": "67% on Se, 17% on Ag and 13% on Ga"}]}, "r_pm_per_V": {"r41": -3.26, "r63": -2.48, "r51": 2.33, "r13": 2.03}, "electrons_parts_pm_per_V": {"r41": -2.18, "r63": -2.08, "r51": 2.17, "r13": 2.07}, "ions_parts_pm_per_V": {"r41": -1.08, "r63": -0.4, "r51": 0.15, "r13": -0.04}, "refractive_indices_for_light_polarised": {"across c": 2.844, "along c": 2.777}}, "ground_state": {"method": "r²SCAN", "program": "dft", "energy_above_hull_meV_per_atom": 29, "magnetic_order": "none"}, "notes_on_the_results": {"notes": ["The electrons' response keeps r²SCAN's own gap, which is about 1.4 eV on its k-mesh, though a mesh can miss the band edges. The cell is clamped, as above its acoustic resonances, so the part that a piezoelectric strain adds is left out.", "The product n³r is largest for about the same light and field as r.", "The ratio of n³r to the clamped permittivity along the field is largest for about the same light and field as r."]}, "run_times": {"this_property": ["r²SCAN DFPT Raman tensors and χ⁽²⁾ with their ground state (8 atoms, 4×4×4 k-mesh, 8×8×8 k-mesh for the density and further k-points of its own for the field's response): 4.4 min on 16 vCPUs (AMD EPYC).", "r²SCAN DFPT Γ-point phonons, permittivity and Born charges with their ground state (8 atoms, 128 k-points, 432-point k-mesh for the density and further k-points of its own for the field's response): 77 s on 16 vCPUs (AMD EPYC).", "Together these used 90 vCPU-minutes."]}}